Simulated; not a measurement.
{"formula": "Na4YbGe2Se6", "space_group": "C2", "property": "relaxed structure and formation energy", "method": {"name": "r²SCAN", "program": "dft", "known_error": "On compounds other than oxides and halides in our tests, it missed measured formation enthalpies by 0.06 eV per atom and volumes by 1.6% on average. Its competing phases and elements may have used any of our builds. Put on one zero, their energies agreed within 0.13 meV per atom in nine of ten, but about one magnetic run in fifty ended in another state."}, "notes": ["A learned potential took the relaxation's first steps, and DFT finished it. No distortion of lower symmetry was looked for, except any that an order of spins or orbitals brings, so the crystal may be unstable against one.", "The values with spin–orbit coupling rest on a further run, with no atom moved. All the others leave it out.", "The hull is built from a list of measured and predicted phases of these elements, in the same method. Most of those were relaxed by a learned potential and then loosely by DFT, which in a few left the potential's cell as it was.", "A label such as Na1 counts that element's sites, in the structure's order.", "The formation energy is relative to bcc Na, fcc Yb, diamond Ge and trigonal Se.", "Our list of phases has no other structure of this formula, so none was compared.", "r²SCAN binds trivalent Yb too weakly, by about 0.6 eV for each Yb atom beyond its usual error, and divalent YbCl₂ by 0.4, in our tests against measurement.", "Its two gaps alone don't show whether spin–orbit coupling has inverted the bands.", "With spin–orbit coupling a gap in r²SCAN is usually too narrow, unless the bands are inverted, so it needn't be nearer the real one than the gap without."], "caution": "Some of these results are doubtful; see the notes after them.", "structure": {"cell": {"a": 7.054, "b": 12.195, "c": 7.922, "beta": 107.17}, "sites": [["Na", "2a", 0, 0, 0], ["Na", "2a", 0, 0.3207, 0], ["Na", "2a", 0, 0.6531, 0], ["Na", "2b", 0, 0.1586, 0.5], ["Yb", "2b", 0, 0.4906, 0.5], ["Ge", "4c", 0.052, 0.8253, 0.6589], ["Se", "4c", 0.2325, 0.6597, 0.7451], ["Se", "4c", 0.2407, 0.8323, 0.2523], ["Se", "4c", 0.2462, 0.4832, 0.2547]], "relaxed_in": "r²SCAN", "before_relaxation": {"source": "a guess, made by putting other elements into another crystal's structure, and relaxing or resizing it with learned potentials", "space_group": "C2", "cell": {"a": 7.04, "b": 12.171, "c": 7.919, "beta": 107.24}, "sites": [["Na", "2a", 0, 0, 0], ["Na", "2a", 0, 0.3162, 0], ["Na", "2a", 0, 0.6494, 0], ["Na", "2b", 0, 0.1563, 0.5], ["Yb", "2b", 0, 0.4881, 0.5], ["Ge", "4c", 0.0516, 0.8234, 0.6586], ["Se", "4c", 0.232, 0.657, 0.7444], ["Se", "4c", 0.2409, 0.8308, 0.2515], ["Se", "4c", 0.2451, 0.4812, 0.2551]]}}, "values": {"formation_energy_eV_per_atom": -1.174, "energy_above_hull_meV_per_atom": 13, "cohesive_energy_eV_per_atom": 3.42, "band_gap_eV": 0.37, "gap_is_direct": true, "least_direct_gap_eV": 0.37, "density_g_per_cm3": 4.51, "volume_Å3_per_atom": 25.04, "magnetic_order": "none", "formation_energy_with_spin_orbit_eV_per_atom": -1.169, "band_gap_with_spin_orbit_eV": 0.17, "least_direct_gap_with_spin_orbit_eV": 0.17, "dimensions_of_bonding": 3, "is_polar": true, "nearest_neighbours_Å": {"Ge–Se": 2.37, "Na–Se": 2.95, "Yb–Se": 2.97}, "neighbours": {"Na1, Na2 and Na3": "6 Se at 2.95 to 3.11 Å [NaSe₆ octahedron, angles 81 to 100°]", "Na4": "6 Se (4 at 3.08 and 2 at 3.09 Å) [NaSe₆ octahedron, angles 87 to 94°]", "Yb": "6 Se at 2.97 Å [YbSe₆ octahedron, angles 85 to 99°]", "Ge": "3 Se (2 at 2.37 and 1 at 2.38 Å) and 1 Ge at 2.41 Å [GeSe₃, with angles of 112 and 113°]", "Se1, Se2 and Se3": "1 Ge at 2.37 to 2.38 Å, 4 Na at 2.95 to 3.11 Å and 1 Yb at 2.97 Å"}, "shortest_distances_of_other_pairs_Å": {"Na–Ge": 3.5, "Na–Na": 3.91}, "lowest_mixture_of_other_formulas": [{"formula": "Na4Ge2Se5", "space_group": "P-1", "share_of_atoms": 0.705, "formation_energy_eV_per_atom": -0.962, "structure_is_from": "the Materials Project"}, {"formula": "NaYb2Se3", "space_group": "Immm", "share_of_atoms": 0.231, "formation_energy_eV_per_atom": -2.034, "structure_is_by_analogy": true}, {"formula": "NaGeSe2", "space_group": "P-1", "share_of_atoms": 0.051, "formation_energy_eV_per_atom": -0.766, "structure_is_by_analogy": true}, {"formula": "Ge", "share_of_atoms": 0.013}], "energy_above_that_mixture_meV_per_atom": 13}, "notes_on_the_results": {"notes": ["With a gap as narrow as this crystal's, r²SCAN can put the wrong valley lowest, as it does in Ge.", "Through their 6 Se, Na1 to Na3 each share edges with 8 Na, 2 Yb and 2 Ge, and corners with 2 Na (Na–Se–Na 176 to 177°), 2 Yb and 2 Ge. Through its 6 Se, Na4 shares edges with 6 Na and 3 Yb, and corners with 6 Na (Na–Se–Na 176 to 177°) and 6 Ge. Through its 6 Se, Yb shares edges with 9 Na, and corners with 6 Na and 6 Ge. Through its 3 Se, Ge shares edges with 3 Na, and corners with 6 Na and 3 Yb.", "The relaxed crystal is itself among the listed phases, one built by analogy with a form of Na₄EuGe₂Se₆.", "No moments survive from a start with parallel spins.", "The band gap is direct, at a point near k = (0.64, 0, −0.06). The valence bands are as high at the zone-boundary point k = (0, 1, 0), to within 0.01 eV. r²SCAN puts ytterbium's filled 4f states too high, so the real gap may be much wider than r²SCAN's. Here k is in the reciprocal axes of the conventional cell."]}, "run_times": {"relaxation_and_ground_state": ["The learned potential PET-MAD, first guess at the structure, which DFT may not use (13 atoms): 14 s on 4 vCPUs (AMD EPYC).", "r²SCAN single point, 3 runs (13 atoms): from 13 s (36 k-points) to 36 s (135 k-points) on 4 vCPUs, summing to 65 s.", "r²SCAN single point (13 atoms, 192 k-points): 19 s on 16 vCPUs (Intel Xeon).", "r²SCAN relaxation (13 atoms, 63 k-points, 6 steps): 15 s on 16 vCPUs (AMD EPYC).", "r²SCAN single point with band energies, 2 runs (13 atoms, 84 k-points): 16 s (bands at 137 k-points) and 23 s (bands at 47 k-points) on 16 vCPUs.", "r²SCAN single point with band energies (13 atoms, 84 k-points, bands at 19 k-points): 32 s on 4 vCPUs (Intel Xeon).", "r²SCAN+SOC single point with band energies, 2 runs (13 atoms, 36 k-points): 15 s (with a search for the band edges over many further k-points) and 25 s (bands at 13 k-points) on 16 vCPUs.", "Together these used 38 vCPU-minutes."]}}